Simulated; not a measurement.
{"formula": "SmZrF7", "space_group": "P2_1/c", "property": "band gap under pressure", "method": {"name": "r²SCAN, from cells of slightly less and more volume with the shape and atoms relaxed, at 0 K", "program": "our DFT code", "known_error": "In our tests of r²SCAN on nine mostly stiff crystals without moments, the gap's dE/d ln V was on average 1.0 eV from the measured one and its dE/dP 7 meV per GPa, though a soft crystal's error per GPa can be many times that; none of those tests used our PAW files with 4f in the core."}, "notes": ["The remaining notes are on the crystal's structure and ground state.", "Sm is calculated as trivalent, with its 4f electrons held in the core, so their moment and levels are left out. Its PAW file is pslibrary's, regenerated with an added f projector that was set by agreement with VASP.", "Sm's empty 4f level may really lie below the conduction band, and narrow the gap.", "The gap in r²SCAN is usually too narrow, unless a real 4f level lies inside it."], "caution": "Some of these results are doubtful; see the notes after them.", "structure": {"cell": {"a": 9.145, "b": 5.727, "c": 12.311, "beta": 117.97}, "sites": [["Sm", "4e", 0.1862, 0.2423, 0.2663], ["Zr", "4e", 0.2731, 0.7451, 0.0441], ["F", "4e", 0.0253, 0.7391, 0.9428], ["F", "4e", 0.0339, 0.587, 0.733], ["F", "4e", 0.2554, 0.5418, 0.172], ["F", "4e", 0.2689, 0.02, 0.1444], ["F", "4e", 0.28, 0.0474, 0.4541], ["F", "4e", 0.2861, 0.5414, 0.4194], ["F", "4e", 0.4785, 0.2318, 0.3612]], "relaxed_in": "r²SCAN", "starting_structure": "a calculated one from the Materials Project"}, "values": {"gap_slope_with_pressure_meV_per_GPa": null, "gap_slope_with_log_volume_eV": null, "least_direct_gap_slope_with_log_volume_eV": null, "hydrostatic_bulk_modulus_GPa": 44.9}, "ground_state": {"method": "r²SCAN", "program": "our DFT code", "energy_above_hull_meV_per_atom": 21, "band_gap_eV": 7.09, "magnetic_order_without_4f_moments": "none"}, "notes_on_the_results": {"notes": ["With 2% less and more volume (steps of 0.02 in ln V), and the shape and atoms relaxed, the pressure changes by +0.90 and −0.89 GPa, which is a bulk modulus of 44.9 GPa. Each 1% of volume changes a by 0.29%, b by 0.56% and c by 0.15%, and the angles too.", "The r²SCAN gap changes by +69 meV when squeezed and by −90 meV when stretched. Those make no single slope. The squeezed side alone gives a dE/d ln V of −3.44 eV and the stretched side −4.49, and neither counts as a result.", "The least direct gap changes by +73 meV when squeezed and by −92 meV when stretched. Those make no single slope. The squeezed side alone gives a dE/d ln V of −3.63 eV and the stretched side −4.61, and neither counts as a result."]}, "run_times": {"this_property": ["Our DFT code, r²SCAN relaxation in a fixed cell, 7 runs (36 atoms, 72 k-points): from 79 s (3 steps) to 1.9 min (4 steps) on 16 vCPUs (Intel Xeon), summing to 10 min.", "Our DFT code, r²SCAN single point with band energies, 3 runs (36 atoms, 24 k-points): from 9 s (bands at 33 k-points) to 9 s (bands at 32 k-points) on 16 vCPUs (AMD EPYC), summing to 27 s.", "Together these used 2.8 vCPU-hours."]}}